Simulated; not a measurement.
{"formula": "Ba2GeO4", "space_group": "P2_1/c", "property": "point defect", "of": {"defect": "Sb on Ge's site"}, "method": {"name": "r²SCAN supercell at one k-point, searched from several starting structures in PBEsol, relaxed in VASP, given its energies by single points in our DFT code, corrected for its size, and set against HSE06's band edges", "program": "VASP 6.6.1 for the supercells' structures, with our DFT code for their energies, our DFT code for the band edges and the permittivity, and pydefect 0.10.1 for the correction", "known_error": "Twenty donors' levels were 0.15 eV from measured ones on average, but the seven deeper than 0.1 eV were 0.4 off and the worst 1.4; formation energies were 0.5 eV off for Schottky and Frenkel pairs, nearly all in halides, and a like calculation of neutral oxygen vacancies was 0.8 eV off. All those tests but the oxygen vacancies' had VASP's energies for the supercells, and not our DFT code's. The cells weren't relaxed again in our DFT code, which would usually change the energies only slightly. A capture's relaxation and emission peak are more sensitive to that."}, "notes": ["Charges from +1 to −3 were calculated, in a supercell of 56 atoms whose images lie 9.7 Å apart. There, at one mean-value k-point, away from Γ, VASP relaxed 22 defect structures with PBEsol, and then, with r²SCAN, the best at each charge that the defect held. A relaxation stops, often at its first step in the second functional, once it is predicted to gain under 4 meV more in the first or 8 meV in the second, and that gain is counted. One that runs out of steps may have up to 50 meV left. The size correction (after Kumagai and Oba) uses a static permittivity of 13 to 21 by axis.", "The remaining notes are on the crystal's structure and ground state.", "The gap in r²SCAN is typically 20 to 30% too narrow, by our tests."], "structure": {"cell": {"a": 6.01, "b": 7.61, "c": 11.832, "beta": 118.13}, "sites": [["Ba", "4e", 0.0355, -0.0012, 0.3028], ["Ba", "4e", 0.3192, 0.658, 0.5793], ["Ge", "4e", 0.336, 0.2209, 0.5805], ["O", "4e", 0.1459, 0.1805, 0.1399], ["O", "4e", 0.231, 0.1826, 0.9269], ["O", "4e", 0.299, 0.5074, 0.073], ["O", "4e", 0.3457, 0.7222, 0.3249]], "relaxed_in": "r²SCAN", "starting_structure": "a calculated one from the Alexandria database"}, "values": {"host_band_gap_eV": 5.83, "stable_charges": [1, -1, -2, -3], "transition_levels": [{"charges": "+1/-1", "above_valence_band_eV": 3.45, "below_conduction_band_eV": 2.37}, {"charges": "-1/-2", "above_valence_band_eV": 5.18, "below_conduction_band_eV": 0.65}, {"charges": "-2/-3", "above_valence_band_eV": 5.39, "below_conduction_band_eV": 0.44}], "formation_energy_with_fermi_level_at_valence_band_top_eV": {"+1": -2.11, "0": 1.46, "-1": 4.79, "-2": 9.97, "-3": 15.36}, "formation_energy_with_fermi_level_in_mid_gap_eV": 0.8, "growth_for_these_energies": {"favours_the_defect": "most", "chemical_potentials_from_elements_at_0_K_eV": {"Sb": -0.69, "Ge": -2.35}, "in_equilibrium_with": ["solid Ba₅Sb₂O₁₀ (structure by analogy)", "solid Ba₃Sb₂O₆ from the Materials Project"]}, "unpaired_electrons": {"+1": 0, "-1": 0, "-2": 1, "-3": 0}, "capture_of_a_carrier": {"charge_before": -1, "captures": "hole", "zero_phonon_line_eV": 3.33, "relaxation_energy_eV": 1.83, "mean_phonon_energy_meV": null, "huang_rhys_factor": null, "classical_barrier_to_nonradiative_capture_eV": null, "emission_peak_if_radiative_eV": 1.51, "emission_width_at_300_K_eV": 0.75}}, "ground_state": {"method": "r²SCAN", "program": "our DFT code", "energy_above_hull_meV_per_atom": 0, "magnetic_order": "none"}, "notes_on_the_results": {"notes": ["Aligned by the mean electrostatic potential, HSE06's valence-band top lies 0.78 eV below r²SCAN's, and its conduction-band bottom 0.21 eV above r²SCAN's, whose gap is 4.83 eV with the supercell's settings. Unless it is said below, a deep level stays put while those edges move, so its depth changes by that edge's shift.", "The formation energies and levels are from single points in our DFT code with r²SCAN, at the same k-point, on the structures that VASP relaxed: the perfect cell's and the defect's at charges of +1, 0, −1, −2 and −3. The elements' energies are our DFT code's too, as the chemical potentials are. The structures, the spins, the orbitals that decide which states count and the relaxation that follows a capture are VASP's. So are r²SCAN's own gap and band edges above, and the energy by which the perfect crystal traps a carrier, which therefore compares only roughly with the energies here.", "The level (+1/−1) takes more than one electron at once (negative U), and there the charge 0 lies 0.12 eV higher.", "At a charge of +1, it has 4 O at 1.86 to 1.89 Å, where Ge had 4 O at 1.75 to 1.78 Å. At a charge of −1, it has 3 O at 1.95 to 1.99 Å, where Ge had 4 O at 1.75 to 1.78 Å (of which 1 O is now 2.44 Å away), and lies 0.5 Å off the site, and one O atom has moved 1.7 Å off its site. At a charge of −2, with one unpaired electron and 60% of the atoms' spin on one Sb and two O, it has 3 O at 2.02 to 2.08 Å, where Ge had 4 O at 1.75 to 1.78 Å (of which 1 O is now 2.48 Å away), and lies 0.5 Å off the site, and one O atom has moved 1.7 Å off its site. At a charge of −3, it has 3 O at 2.02 to 2.26 Å, where Ge had 4 O at 1.75 to 1.78 Å (of which 1 O is now 3.25 Å away), and lies 0.5 Å off the site, and one O atom has moved 1.8 Å away from the defect's site.", "At a charge of −1 the defect can capture a hole from the valence-band top, which frees 3.33 eV. The atoms then rearrange, by 12.9 amu^½ Å in mass-weighted distance, and give 1.83 eV to phonons, so the emission peaks at 1.51 eV. Of that relaxation, 0.41 eV is the correction for the cell's size, mostly for the ions' polarisation beyond it. The motion and its forces are only those within the cell. An atom moves by 1.5 Å or more, so that distance is too long if a like site lies nearer. By the forces that set off that motion, the phonons' mean energy is 27 meV, and so the Huang–Rhys factor is 68. That makes the band 0.52 eV wide at half its height in the cold, and 0.75 eV at 300 K. The two states' parabolas cross 0.31 eV up, which is the classical barrier to capture without light. Any error in HSE06's gap passes into these energies. This capture is at the level (0/−1), 3.33 eV above the valence-band top and 2.49 eV below the conduction-band bottom. That isn't among the levels above, since the state at a charge of 0 misses being stable by 0.12 eV where it comes nearest. In that state, with one unpaired electron and 88% of the atoms' spin on three O and one Sb, it has 4 O at 1.93 to 1.97 Å, where Ge had 4 O at 1.75 to 1.78 Å. One pair of parabolas doesn't describe so long a move, so the phonons' energy, the Huang–Rhys factor and the barrier can't be trusted. The hole is taken from its band's edge, though by this method it first traps itself in this crystal, by 0.92 eV, which would lower the zero-phonon line by as much. In our tests in GaN, this method's emission peaks were 0.15 to 0.9 eV too low.", "O₂ is taken as no richer than at 1000 K and 1 bar, and all else is at 0 K. With the Fermi level less than 2.11 eV above the valence-band top, or less than 1.03 eV below the conduction-band bottom, its energy is below zero, so it would form until it had pushed the Fermi level back.", "By this method, the last electron at a charge of −2 and −3 is bound hardly more deeply, if at all, than one that traps itself in the perfect crystal, which gains 0.62 eV with its self-interaction avoided. So it may belong or pass to the host, and those charges may not be stable. The charge −2 is stable by only 0.10 eV, which is within this method's error, so it may not be stable at all. Only the nearest neighbours are listed, so longer bonds may be left out. HSE06 often makes so wide a gap too narrow, by a few tenths of an eV or, in the widest, by over 2 eV, so levels may lie further from one edge or both than is given, and one just inside the true gap may be missed. The edges' error also passes into the formation energies of charged states, and of those with a shallow or localised carrier."]}, "run_times": {"this_property": ["Our DFT code, r²SCAN single point (28 atoms, 24 k-points): 15 s on 4 vCPUs (AMD EPYC).", "Our DFT code, HSE06 single point with band energies (28 atoms, 12 k-points, bands at 1 k-point): 2.2 min on 16 vCPUs (AMD EPYC).", "Our DFT code, r²SCAN single point with band energies (28 atoms, 40 k-points, bands at 4 k-points): 11 s on 16 vCPUs (AMD EPYC).", "Our DFT code, r²SCAN DFPT Γ-point phonons, permittivity and Born charges with their ground state (28 atoms, 24 k-points, further k-points of its own for the field's response): 2.0 min on 16 vCPUs (AMD EPYC).", "pydefect, finite-size charge corrections, 24 runs: 2 s each on 4 vCPUs (Intel Xeon), summing to 48 s.", "Our DFT code, r²SCAN single point, 6 runs (56 atoms, 1 k-point): from 25 s to 56 s (spin-polarised) on 4 vCPUs (Intel Xeon), summing to 3.5 min.", "Its runs, timed or not, include those on the perfect crystal, and any on an element, but not those behind its hull of competing phases."]}}